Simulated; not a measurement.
{"title": "Selective deposition: the packing of a layer of SiMe₂Cl₂ [dichlorodimethylsilane] on methylated amorphous SiO₂ (a model of SiOCH), with 2.8 Si–CH₃ and 1.4 OH per nm²", "series": [{"series": "Selective deposition: a layer of SiMe₂Cl₂ [dichlorodimethylsilane] on each surface", "what_changes": "the surface"}, {"series": "Selective deposition: a layer of each inhibitor on methylated amorphous SiO₂ (a model of SiOCH), with 2.8 Si–CH₃ and 1.4 OH per nm²", "what_changes": "the inhibitor"}], "layer": "a layer of SiC₂H₆Cl from SiMe₂Cl₂, held by Si–O bonds, in place of some of the face's H", "equation": "SiMe₂Cl₂ + H* → SiC₂H₆Cl* + HCl", "notation": "A star marks what is bound to the surface.", "method": {"slab": "The slab was cut from a glass that the learned potential PET-MAD-S 1.6 quenched from the melt, and that r²SCAN+rVV10 relaxed to zero stress. Its lower part is held, and the cut bonds there are capped with H or OH. That potential chose which silanols to condense, and CH₃ then took the place of four of the six OH that were left. One OH lies in the open, and the other is sheltered, on a Si that also bears a CH₃. r²SCAN+rVV10 relaxed that, and found none of a learned potential's annealed forms lower. For this record DFT relaxed all but the 34 held atoms of the slab's 109 (Si₂₉C₄H₂₀O₅₆), in a periodic cell of 12.05 by 12.04 Å at 91° (1.45 nm²) that is 27.5 Å high.", "dft": "Plane-wave PAW DFT, with a cutoff of 540 eV (around which the plane waves fade out), the Γ point alone, Gaussian smearing of 0.01 eV and a dipole correction. Each gas is one molecule in a box, at the same cutoff. Structures were converged on r²SCAN+rVV10's own forces, nearly always to 0.04 eV/Å, and to 0.1 unless a doubt says otherwise, by our optimiser, in which a learned potential only chooses the next point. Each energy is then a single point with a search for lower electronic states, magnetic ones included. The values in HSE06-D3(BJ), optB88-vdW, rev-vdW-DF2 and ωB97M-V are such single points on r²SCAN+rVV10's structures, and not those methods' own minima or saddles.", "form": "Its form is the product of a first reaction on the clean face: exchange of its Cl with the face's O–H.", "search": "Molecules were added one at a time, from 187 starts in all, which the potential PET-MAD (PET-MAD-S 1.6, learned from r²SCAN without spin), with D3(BJ) added, relaxed and ranked. In that search each took the lowest site that was left, and the earlier ones kept theirs, though DFT may have preferred other sites at each coverage. The best were also annealed from 450 K with a second learned potential. At each listed coverage DFT took a few steps from the best few of each search, and relaxed the lowest. A lower packing may exist.", "lower_forms": "In r²SCAN+rVV10, a start from the face's shape under a tert-butyl inhibitor found the cell with 2 molecules 0.45 eV lower. DFT relaxed each such form, in which molecules or protons have moved, and perhaps some of the face's own atoms and bonds. The energies below are the lowest forms', but the structures, their other properties and the run times are the first search's.", "warnings": "The optimiser's points go through the program's interface for dynamics, which can warn of a trajectory's energy whenever the search jumps to an unrelated structure. A real change of electronic state at a given structure shows against its single point, and is then listed as a doubt."}, "known_errors": ["This method's transition states missed our check against measurements: r²SCAN+rVV10 put 18 of 19, mostly of small molecules on silicon and metals, lower against the gas than experiments do, and was off by 0.38 eV on average (76% of their mean size, or 3.7 decades in a rate at 250 °C), and rev-vdW-DF2 by 0.30 eV (59%). A second check judged r²SCAN+rVV10's mean errors by pass marks that we fixed beforehand. Its measurements are mostly of small molecules, and its desorptions mostly of weakly bound ones, near 200 K. The 55 free-energy barriers to desorption from metals were 22% off, mostly too high, which passes, but is no better than guessing one value for all (rev-vdW-DF2 was 30% off, mostly too low, and misses). Without Au and Ag r²SCAN+rVV10's error is 32%, which would miss. The 31 on bare oxides and graphite were 18% off, which passes (rev-vdW-DF2 was 29% off, and misses). The 20 prefactors of desorption were 1.5 decades off, mostly too high, which only just passes, but is no better than guessing one value for all. The 16 free-energy barriers to a first reaction on metals were 26% off, mostly too low, which misses (rev-vdW-DF2 was 26% off, mostly too low, and misses). The 14 free-energy barriers to a layer's decomposition on metals were 51% off, mostly too high, which misses, and is no better than guessing one value for all (rev-vdW-DF2 was 50% off, and misses). The worst was four times too high, in a perfect layer that left its fragments no free site, and 3 more layers gave no value. The 10 chances that a precursor reacts at a collision were 4.2 decades off, too high in 8, which misses, and is no better than guessing one value for all (rev-vdW-DF2 was 4.0 decades off, too high in 8, and misses). About half of those references are our estimates from the dose that saturates a face, whereas the calculation is for its best site. The 12 chances that H₂ or CH₄ reacts at a collision with a metal were 1.6 decades off, too high in 12, which passes (rev-vdW-DF2 was 1.0 decades off, too high in 10, and passes). The 43 full layers' densities were 27% off, which misses. On metals the outcome was right for 42 of 43 molecules that react on heating, and 18 of 27 that leave whole, which misses. Another 5 of its slowest cases hadn't ended. No rate was checked for a precursor of Mo, Ru or Hf, on a native oxide, or for any precursor on a layer.", "Of 30 random early layers that were searched again, twice as hard and from another seed, 28 (nine on conductors) were compared in r²SCAN+rVV10, as the other two had since been given another form. The full layer's count changed in 10 (36%), by one molecule in seven and by two in three, so its density is rough. At the same coverage the mean energy of adding moved by 0.05 eV on average (4% of its mean size), either way. The first molecule's moved by over 0.1 eV in five, and by 0.69 eV (32%) at most.", "This is one patch of 1.5 nm² of one glass, whose sites differ from each other and from other patches'. It has strained small rings, and hollows about 5 Å deep. Its methyls are all on top, where a real low-k film also has them inside, and often pores.", "Every molecule takes one form, that of the first on the clean face, and counts only if it lies about as close to the face as that. Later reactions, such as further bonds to the face or cross-links, are left out, as are the barriers to adding each molecule. The cell holds a whole number of molecules, so the density comes in steps of 0.69 per nm². A real layer has disorder and gaps that so small a cell can't show.", "Energies are electronic ones, extrapolated to no smearing, with no zero-point, thermal or entropy terms and no spin–orbit coupling. They hold for this slab and coverage, and the slab's size wasn't varied for this case.", "These are calculated steps on ideal slabs, and no forecast of whether or where a film grows, even where the methods agree. A rule that we built on such steps called 22 of 50 published cases of selective deposition rightly (44%), where always saying “no selectivity” gets 25.", "The SiOCH slab may not be in its lowest form. "], "doubts": ["Some of these results are doubtful; see the notes after them."], "coverages": {"about": "An energy of adding is the equation's, for each molecule that was added since the row before, and is negative where that is favourable. Heights are those of each molecule's top atom above the clean face's four highest heavy atoms. The hidden share and the widest opening (a circle's diameter) are of the molecules' van der Waals spheres, seen from straight above. The spacing is the mean distance to the nearest molecule's foot. Charges are Bader's, for each molecule's largest fragment. All but the energies are r²SCAN+rVV10's.", "in_order": [{"molecules": 0, "per_nm2": 0.0, "protons_on_the_face": {"O–H": 2}, "dipole_e_Å": -0.13, "levels_from_the_vacuum_eV": {"highest_filled": -7.73, "lowest_empty": -1.43}}, {"molecules": 1, "per_nm2": 0.7, "is": "the full layer", "energy_of_adding_eV": {"r²SCAN+rVV10": -0.42, "rev-vdW-DF2": -0.4, "optB88-vdW": -0.53, "HSE06-D3(BJ)": -0.5, "ωB97M-V": -0.48}, "bonds_to_the_face": {"Si–O": {"for_each_molecule": 1.0, "mean_Å": 1.63}}, "heights_Å": [3.2], "spacing_Å": 12.0, "hidden_share": 0.22, "widest_opening_Å": 10.3, "charge_e": 0.86, "protons_on_the_face": {"O–H": 1}, "dipole_e_Å": -0.1, "levels_from_the_vacuum_eV": {"highest_filled": -7.4, "lowest_empty": -1.37}}, {"molecules": 2, "per_nm2": 1.4, "is": "one more than the full layer", "bonds_to_the_face": {"Si–O": {"for_each_molecule": 1.0, "mean_Å": 1.65}}, "heights_Å": [2.9, 3.2], "spacing_Å": 5.8, "hidden_share": 0.43, "widest_opening_Å": 6.1, "charge_e": 0.85, "dipole_e_Å": -0.03, "levels_from_the_vacuum_eV": {"highest_filled": -7.38, "lowest_empty": -1.31}}]}, "full_layer": {"criterion": "By our own criterion the layer is full once further molecules would each gain over 0.5 eV less than the first, on average. That is the least limit that we use.", "molecules": 1, "per_nm2": 0.7, "count_by_each_method_among_the_listed_coverages": {"r²SCAN+rVV10": 1, "rev-vdW-DF2": 1, "optB88-vdW": 1, "HSE06-D3(BJ)": 1, "ωB97M-V": 1}}, "values": [{"quantity": "the energy of adding the first molecule", "eV": {"r²SCAN+rVV10": -0.42, "rev-vdW-DF2": -0.4, "optB88-vdW": -0.53, "HSE06-D3(BJ)": -0.5, "ωB97M-V": -0.48}, "agreement": "The slab's 5 methods with dispersion agree on the sign, and span 0.13 eV, or 31% of r²SCAN+rVV10's value."}], "structure": {"about": "The full layer as r²SCAN+rVV10 relaxed it, in Å, without the hydrogens on carbon. The vacuum lies along +z.", "cell_in_the_plane": [[12.05, 0.0], [-0.18, 12.04]], "molecules": ["Si 11.47 0.41 17.34; C 12.24 -1.26 17.37; C 12.45 1.72 18.19; Cl 9.61 0.27 18.26"], "atoms_of_the_face_that_they_are_bonded_to": "O 11.21 0.89 15.80"}, "notes_on_the_results": {"doubts": ["By r²SCAN+rVV10 this form wouldn't be taken up in 100 s at 100 Pa and then stay for a second, between 100 and 300 °C, so the layer may not form.", "The layer that we call full hides 22% of the face, not counting the face's own groups, and has an opening 10.3 Å wide. Molecules in another form might fill that."]}, "run_times": ["search for a layer's packing with the learned potential PET-MAD and D3(BJ), 3 runs (119 to 139 atoms): 2 to 455 s each on 32 vCPUs (AMD EPYC).", "r²SCAN+rVV10 relaxation, with the learned potential PET-MAD choosing the steps, 2 runs (109 atoms): 27 to 87 s each on 16 vCPUs (AMD EPYC, Intel Xeon).", "r²SCAN+rVV10 single point, with a search for lower electronic states, 4 runs (109 to 127 atoms): 53 to 107 s each on 16 vCPUs (AMD EPYC, Intel Xeon).", "anneals by molecular dynamics, and relaxations with a learned potential, and not DFT, 2 runs (118 to 127 atoms): 134 to 140 s each on one shared H100.", "r²SCAN+rVV10 start of a relaxation, with the learned potential PET-MAD choosing the steps, 10 runs (118 to 127 atoms): 39 to 132 s each on 16 vCPUs (AMD EPYC, Intel Xeon).", "r²SCAN+rVV10 relaxation of a molecule in the DFT code, with the learned potential PET-MAD choosing the steps, 2 runs (2 to 11 atoms): 42 to 74 s each on 8 vCPUs (Intel Xeon).", "r²SCAN+rVV10 single point of a molecule in the DFT code, with a search for lower electronic states, 2 runs (2 to 11 atoms): 32 to 52 s each on 8 vCPUs (Intel Xeon).", "rev-vdW-DF2 single point, with a search for lower electronic states, 4 runs (109 to 127 atoms): 48 to 101 s each on 16 vCPUs (AMD EPYC, Intel Xeon).", "optB88-vdW single point, with a search for lower electronic states, 4 runs (109 to 127 atoms): 46 to 94 s each on 16 vCPUs (AMD EPYC, Intel Xeon).", "HSE06-D3(BJ) single point, with a search for lower electronic states (109 atoms): 15 s on one H100.", "ωB97M-V single point, with a search for lower electronic states (109 atoms): 34 s on one H200.", "HSE06-D3(BJ) single point, with a search for lower electronic states, 3 runs (109 to 127 atoms): 132 to 299 s each on 16 vCPUs (AMD EPYC).", "ωB97M-V single point, with a search for lower electronic states, 3 runs (109 to 127 atoms): 377 to 517 s each on 16 vCPUs (AMD EPYC).", "rev-vdW-DF2 single point of a molecule in the DFT code, with a search for lower electronic states, 2 runs (2 to 11 atoms): 20 to 67 s each on 8 vCPUs (Intel Xeon).", "optB88-vdW single point of a molecule in the DFT code, with a search for lower electronic states, 2 runs (2 to 11 atoms): 22 to 37 s each on 8 vCPUs (Intel Xeon).", "HSE06-D3(BJ) single point of a molecule in the DFT code, with a search for lower electronic states, 2 runs (2 to 11 atoms): 18 to 89 s each on 8 vCPUs (Intel Xeon).", "ωB97M-V single point of a molecule in the DFT code, with a search for lower electronic states, 2 runs (2 to 11 atoms): 76 to 314 s each on 8 vCPUs (Intel Xeon)."]}